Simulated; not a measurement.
{"formula": "Mg2GaPN4", "space_group": "Pmn2_1", "property": "phonon spectrum", "method": {"name": "harmonic phonons by finite displacements in r²SCAN", "program": "The DFT code for the forces and phonopy 4.13 for the interpolation, with our own scripts for the force constants and sums", "known_error": "In our tests of r²SCAN on insulators without moments, the highest optical frequency at Γ, without any longitudinal shift, was typically 1.3% from the measured one (91 crystals) and the entropy at 298 K 1.2% (62), with nine in ten within about 6 and 4%, but one soft polar mode was 30% too low."}, "notes": ["The force constants are from frozen waves at 8 distinct wavevectors, on a superlattice that is at least 10 Å across.", "The LO–TO splitting is from Born charges and ε∞ found by perturbation theory with r²SCAN.", "The optical frequencies at Γ are without the shift of the longitudinal modes.", "The sums over the modes are given whether or not the crystal survives to each temperature, and leave out anharmonicity and thermal expansion.", "An instability between the calculated wavevectors could be missed, as could a weak one to a uniform strain.", "The Debye temperature is that of a Debye spectrum with the same mean frequency, and can lie far from the usual one, which rests on the sound waves.", "The dispersion's lines are in the reciprocal axes of the conventional cell, and run from Γ up to the wave that doubles the primitive cell. A point with * is interpolated, which is least sure for the lowest branches, and can make a real mode imaginary. At ζ = 0 the longitudinal modes have their shift for that direction.", "Wavevectors q are in the reciprocal axes of the conventional cell.", "The remaining notes are on the crystal's structure and ground state.", "The gap in r²SCAN is typically 20 to 30% too narrow, by our tests."], "structure": {"cell": {"a": 6.144, "b": 5.633, "c": 5.075}, "sites": [["Mg", "4b", 0.2479, 0.171, 0], ["Ga", "2a", 0, 0.3542, 0.4933], ["P", "2a", 0, 0.6644, 0.9904], ["N", "2a", 0, 0.3924, 0.1112], ["N", "2a", 0, 0.6553, 0.667], ["N", "4b", 0.2226, 0.8126, 0.089]], "relaxed_in": "r²SCAN", "starting_structure": "a calculated one from the Alexandria database"}, "values": {"has_imaginary_modes": false, "highest_frequency_cm-1": 1021, "optical_frequencies_at_gamma_cm-1": [156, 177, 192, 200, 227, 253, 256, 282, 282, 294, 297, 324, 325, 373, 386, 393, 394, 422, 430, 458, 463, 472, 482, 504, 517, 522, 527, 573, 601, 617, 623, 636, 641, 657, 695, 703, 705, 784, 818, 839, 870, 886, 913, 914, 934], "highest_longitudinal_frequency_at_gamma_cm-1": 1021, "frequencies_at_zone_boundary_cm-1": {"q = (0, 1/2, 0)": [74, 123, 142, 177, 178, 185, 216, 220, 223, 234, 252, 293, 306, 318, 320, 335, 356, 360, 388, 404, 413, 423, 441, 470, 478, 493, 515, 516, 527, 528, 580, 606, 615, 620, 645, 649, 660, 692, 709, 732, 784, 816, 860, 865, 901, 916, 922, 1001], "q = (1/2, 0, 0)": [124, 124, 127, 127, 206, 206, 228, 228, 261, 261, 273, 273, 303, 303, 322, 322, 349, 349, 397, 397, 426, 426, 452, 452, 489, 489, 511, 511, 525, 525, 602, 602, 619, 619, 649, 649, 687, 687, 705, 705, 819, 819, 895, 895, 913, 913, 927, 927], "q = (0, 0, 1/2)": [124, 124, 145, 145, 177, 177, 186, 186, 232, 232, 239, 239, 301, 301, 330, 330, 340, 340, 390, 390, 463, 463, 479, 479, 494, 494, 526, 526, 536, 536, 589, 589, 612, 612, 674, 674, 680, 680, 695, 695, 799, 799, 854, 854, 904, 904, 983, 983], "q = (0, 1/2, 1/2)": [142, 142, 164, 164, 192, 192, 198, 198, 224, 224, 251, 251, 286, 286, 306, 306, 375, 375, 396, 396, 403, 403, 465, 465, 516, 516, 525, 525, 536, 536, 594, 594, 617, 617, 669, 669, 671, 671, 702, 702, 799, 799, 860, 860, 925, 925, 966, 966], "q = (1/2, 0, 1/2)": [156, 156, 172, 172, 182, 182, 214, 214, 224, 224, 258, 258, 304, 304, 330, 330, 341, 341, 384, 384, 424, 424, 466, 466, 497, 497, 522, 522, 541, 541, 616, 616, 624, 624, 647, 647, 686, 686, 694, 694, 816, 816, 854, 854, 914, 914, 968, 968], "q = (1/2, 1/2, 0)": [158, 158, 167, 167, 182, 182, 215, 215, 262, 262, 298, 298, 321, 321, 329, 329, 348, 348, 374, 374, 410, 410, 427, 427, 485, 485, 514, 514, 538, 538, 603, 603, 622, 622, 651, 651, 666, 666, 711, 711, 822, 822, 870, 870, 916, 916, 945, 945], "q = (1/2, 1/2, 1/2)": [161, 161, 177, 177, 194, 194, 213, 213, 247, 247, 277, 277, 291, 291, 301, 301, 384, 384, 389, 389, 412, 412, 418, 418, 519, 519, 527, 527, 534, 534, 595, 595, 614, 614, 652, 652, 688, 688, 702, 702, 830, 830, 857, 857, 922, 922, 956, 956]}, "dispersion_cm-1": {"(ζ, 0, 0)": {"ζ = 0": [0, 0, 0, 156, 177, 192, 200, 230, 253, 256, 282, 282, 295, 297, 324, 325, 373, 386, 393, 422, 430, 435, 458, 463, 472, 482, 504, 517, 525, 527, 573, 601, 617, 635, 636, 657, 674, 695, 703, 705, 818, 839, 870, 886, 913, 914, 934, 936], "ζ = 1/4*": [58, 64, 121, 172, 174, 191, 229, 229, 247, 249, 272, 273, 298, 321, 323, 326, 359, 361, 399, 412, 425, 428, 453, 464, 477, 488, 506, 517, 518, 531, 583, 606, 618, 623, 644, 654, 679, 693, 705, 705, 815, 832, 884, 889, 910, 915, 931, 934], "ζ = 1/2": [124, 124, 127, 127, 206, 206, 228, 228, 261, 261, 273, 273, 303, 303, 322, 322, 349, 349, 397, 397, 426, 426, 452, 452, 489, 489, 511, 511, 525, 525, 602, 602, 619, 619, 649, 649, 687, 687, 705, 705, 819, 819, 895, 895, 913, 913, 927, 927]}, "(0, ζ, 0)": {"ζ = 0": [0, 0, 0, 156, 177, 192, 200, 227, 253, 256, 282, 283, 294, 297, 324, 325, 373, 386, 393, 394, 422, 439, 458, 463, 482, 500, 504, 522, 523, 527, 573, 601, 623, 636, 641, 646, 657, 703, 705, 723, 783, 818, 839, 880, 886, 914, 927, 1009], "ζ = 1/4*": [51, 74, 126, 151, 184, 196, 203, 220, 238, 250, 268, 269, 301, 311, 319, 322, 375, 384, 387, 400, 421, 432, 442, 471, 489, 491, 508, 517, 525, 525, 575, 605, 616, 635, 641, 644, 658, 698, 708, 727, 784, 817, 848, 873, 895, 915, 925, 1005], "ζ = 1/2": [74, 123, 142, 177, 178, 185, 216, 220, 223, 234, 252, 293, 306, 318, 320, 335, 356, 360, 388, 404, 413, 423, 441, 470, 478, 493, 515, 516, 527, 528, 580, 606, 615, 620, 645, 649, 660, 692, 709, 732, 784, 816, 860, 865, 901, 916, 922, 1001]}, "(0, 0, ζ)": {"ζ = 0": [0, 0, 0, 156, 177, 192, 200, 227, 253, 256, 282, 283, 294, 297, 324, 325, 384, 386, 393, 394, 430, 458, 463, 472, 476, 482, 504, 517, 522, 527, 573, 601, 617, 623, 641, 657, 694, 695, 703, 711, 783, 818, 842, 870, 891, 913, 934, 1021], "ζ = 1/4*": [73, 83, 144, 145, 174, 185, 196, 219, 222, 241, 245, 266, 268, 316, 316, 337, 360, 386, 391, 394, 439, 467, 469, 478, 481, 494, 511, 525, 525, 533, 576, 604, 609, 617, 657, 661, 688, 693, 697, 705, 788, 812, 845, 864, 895, 911, 951, 1011], "ζ = 1/2": [124, 124, 145, 145, 177, 177, 186, 186, 232, 232, 239, 239, 301, 301, 330, 330, 340, 340, 390, 390, 463, 463, 479, 479, 494, 494, 526, 526, 536, 536, 589, 589, 612, 612, 674, 674, 680, 680, 695, 695, 799, 799, 854, 854, 904, 904, 983, 983]}}, "density_of_states": {"bin_width_cm-1": 100, "percent_of_modes": [1, 12, 15, 13, 12, 12, 15, 4, 8, 8, 0]}, "mean_frequency_cm-1": 491, "mean_frequency_by_element_cm-1": {"Mg": 350, "Ga": 231, "P": 557, "N": 610}, "debye_temperature_of_the_mean_frequency_K": 942, "widest_gap_cm-1": 51, "branch_groups": [{"branches": 30, "range_cm-1": [0, 542], "kinetic_energy_percent": {"Mg": 38, "N": 32, "Ga": 19, "P": 11}}, {"branches": 10, "range_cm-1": [573, 732], "kinetic_energy_percent": {"N": 84}}, {"branches": 8, "range_cm-1": [783, 1021], "kinetic_energy_percent": {"N": 75, "P": 23}}], "zero_point_energy_meV_per_atom": 91.4, "vibrational_free_energy_meV_per_atom": {"50 K": 91, "100 K": 91, "200 K": 86, "298 K": 76, "600 K": 14, "1000 K": -121}, "vibrational_entropy_J_per_K_mol_atoms": {"50 K": 0.3, "100 K": 2.0, "200 K": 7.3, "298 K": 12.7, "600 K": 26.2, "1000 K": 37.9}, "isochoric_heat_capacity_J_per_K_mol_atoms": {"50 K": 1.0, "100 K": 4.4, "200 K": 11.3, "298 K": 16.0, "600 K": 21.8, "1000 K": 23.7}, "isochoric_specific_heat_at_298_K_J_per_g_K": 0.621, "mean_on_site_force_constant_N_per_m": {"Mg": 201, "Ga": 279, "P": 690, "N": 345}, "rms_displacement_along_one_axis_at_298_K_Å": {"Mg": 0.069, "Ga": 0.06, "P": 0.052, "N": 0.064}, "rms_displacement_along_one_axis_at_0_K_Å": {"Mg": 0.048, "Ga": 0.036, "P": 0.037, "N": 0.05}, "rms_displacement_by_axis_at_298_K_Å": {"Mg": {"a": 0.067, "b": 0.065, "c": 0.074}, "Ga": {"a": 0.062, "b": 0.059, "c": 0.06}, "P": {"a": 0.054, "b": 0.051, "c": 0.052}, "N": {"a": 0.066, "b": 0.062, "c": 0.065}}}, "ground_state": {"method": "r²SCAN", "program": "dft", "energy_above_hull_meV_per_atom": 34, "magnetic_order": "none"}, "notes_on_the_results": {"notes": ["The zone's boundary is listed only where a wave doubles the cell. The softest mode there has 41% of its kinetic energy on Ga, 26% on N, 18% on Mg and 16% on P, and moves the atoms mostly along a."]}, "run_times": {"this_property": ["r²SCAN single point (16 atoms, 128 k-points): 18 s on 4 vCPUs (AMD EPYC).", "r²SCAN single point, 118 runs: from 6 s (16 atoms, 128 k-points) to 55 s (32 atoms, 64 k-points) on 16 vCPUs, summing to 36 min.", "r²SCAN DFPT permittivity and Born charges with their ground state (16 atoms, 54 k-points, further k-points of its own for the field's response): 17 s on 16 vCPUs (AMD EPYC).", "phonopy, phonon spectrum and thermal properties from given force constants (16 atoms): 3 s on 4 vCPUs (AMD EPYC).", "phonopy, phonon density of states from given force constants (16 atoms): 2 s on 4 vCPUs (AMD EPYC).", "phonopy, phonon dispersion from given force constants (16 atoms): 1 s on 4 vCPUs (AMD EPYC).", "Together these used 9.6 vCPU-hours."]}}